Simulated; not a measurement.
{"material": "amorphous SiO₂/largely crystalline HfO₂ with an oxide layer of 50% B and 50% Dy", "family": "dipole layers between amorphous silica and largely crystalline hafnia", "design": {"dopant": "B", "codopant": "Dy", "share": 50}, "added_cations_1e14_per_cm2": {"B": 3.63, "Dy": 3.63}, "method": "Learned potentials made this structure. NEP89 quenched the two films, and PET-MAD relaxed them, and then, with every mass set to 25 u, melted the middle of the stack at 5000 K, held it at 3200 K for 4.5 ps, cooled it to 1400 K in 9 ps and then to 100 K, and relaxed it. r²SCAN in our DFT code at 500 eV (PAW, Γ point, dipole correction) then relaxed it for up to 12 steps, towards 0.12 eV/Å. Atoms tagged 0 stayed where the potentials put them, and those tagged 2 moved as one body. The undoped stacks' and crystalline oxides' values were calculated beforehand in our DFT code, with the same PAW files. A threshold shift is the vacuum step of a blank, which is the same stack with a layer of HfO₂, less this stack's. The learned potential is poor for open 4f shells, so it melted Y in place of Dy, and only the DFT relaxation tells the two apart. There Dy is trivalent, with its 4f electrons held in the core, so their levels are left out of the gap.", "check_against_measurements": "This method missed its check: for six elements, differences between mean shifts were 0.32 V off, where 0.25 was allowed and predicting no change gives 0.44. That supports a large change's direction, and not its size. The other quantities are unchecked. No measured shift was compared for B. Measured with Dy alone, in other stacks: about −0.25 V from a 1 nm cap, of which an unknown share reached the interface (Van Elshocht et al., Journal of Vacuum Science and Technology B 27, 209, 2009).", "limits": "There is no silicon channel, gate metal or fixed charge, and the layer was put at the interface by hand. The potentials have no explicit long-range electrostatics. PET-MAD's energies favour large dipoles more than r²SCAN's do, so it probably exaggerates differences between layers. The slab's free faces can set its gap. The melt's height is fixed by an assumed volume for each oxide, which the added thickness mostly repeats.", "note": "This is one small glass. Its step scatters from glass to glass by 0.6 to 1.2 V, depending on the layer, so only the mean of many is a prediction. A state's shares are as our DFT code divides it among the atoms, and another division would give other shares.", "caution": "Some of these results are doubtful; see the notes after them.", "zero_of_the_shifts": "The blank only adds HfO₂ to HfO₂, which should shift nothing, yet its vacuum step lies 0.26 ± 0.05 V from that of the stack with no layer, for an unknown cause. So the zero of these shifts is unsure by about that much, and those from the blank were mostly more negative than the measured ones.", "threshold_shift_of_all_cells_V": {"mean": -0.361, "standard_error": 0.077, "cells": 128, "mean_from_the_stack_with_no_layer": -0.097}, "r2SCAN": {"vacuum_step_hafnia_less_silica_eV": -1.459, "slab_gap_eV": 4.162, "highest_filled_state_shares": {"O": 0.95, "Si": 0.02, "Hf": 0.01, "B": 0.01, "Dy": 0.01}, "lowest_empty_state_shares": {"O": 0.39, "Si": 0.0, "Hf": 0.6, "B": 0.0, "Dy": 0.0}, "threshold_shift_V": 0.692, "largest_force_left_eV_per_angstrom": 0.12, "dopants": {"B": {"effective_coordination_number": 2.99, "oxygen_bond_angstrom": 1.372, "share_of_its_oxygens_on_Si": 0.5, "share_of_its_oxygens_on_Hf": 0.33}, "Dy": {"effective_coordination_number": 5.06, "oxygen_bond_angstrom": 2.262, "share_of_its_oxygens_on_Si": 0.53, "share_of_its_oxygens_on_Hf": 0.33}}, "Si_O_Si_bridges": 40, "oxygens_on_one_Si": 16, "O_O_bonds": 0}, "structure_from_the_learned_potentials": {"cell_angstrom": [10.5, 10.5, 29.0], "elements": "O Si Si O O Si Si O O Si O O O O O O Si Si O O O O O Si O O O O O Si O O Si Si Si O O O O O Si O Si O O Si O Si O O O O O O Si Si Si O Si O Si O O O O O Si Si Si O O O O O Hf O O O O O Hf O Hf O Hf O O O O Hf O O O O O Hf O Hf Hf O Hf O O Hf Hf O O O O Hf O O Hf O O Hf Hf O Hf Hf O Hf Hf O O O Hf O O O O Hf O Hf O O Hf Hf O O O O O O O B O O O B O O Dy O Dy B B O O O O O Dy Dy", "tags": "10001001011011011111001100001111101001110010110010011001110010110010011122221221212122121122222112222121121211221221121211111121211221122211111111111111111111111111", "positions_angstrom": [[2.606, 1.917, 10.979], [0.858, 0.258, 6.676], [0.683, 7.931, 6.328], [0.767, 7.976, 7.958], [5.548, 4.503, 13.772], [5.648, 7.048, 6.582], [1.409, 3.101, 6.741], [3.496, 8.942, 12.361], [6.904, 7.275, 5.53], [2.063, 8.381, 11.792], [8.626, 10.096, 12.328], [8.52, 2.298, 8.203], [5.401, 0.296, 11.737], [5.789, 5.331, 16.622], [2.857, 6.079, 8.048], [0.699, 9.081, 12.397], [10.443, 4.431, 10.951], [6.957, 6.409, 16.303], [9.721, 5.778, 11.514], [2.012, 8.648, 10.16], [10.346, 3.455, 6.483], [1.143, 9.414, 5.794], [2.274, 1.525, 13.493], [10.107, 10.053, 11.636], [4.306, 6.373, 5.926], [8.108, 4.556, 6.982], [7.948, 8.412, 7.615], [8.141, 2.042, 5.73], [7.624, 7.729, 11.195], [7.987, 2.844, 9.624], [8.118, 3.778, 14.089], [0.949, 5.004, 9.78], [2.215, 5.894, 13.536], [8.178, 8.204, 5.994], [5.939, 0.812, 10.327], [1.36, 10.481, 8.199], [1.685, 6.778, 5.8], [4.851, 1.814, 9.676], [6.154, 9.781, 9.561], [8.688, 9.096, 14.688], [8.206, 0.493, 6.284], [6.148, 6.028, 7.731], [7.128, 4.935, 13.676], [6.993, 0.261, 7.379], [0.832, 3.527, 11.967], [7.747, 10.05, 13.758], [1.627, 2.932, 8.328], [8.802, 3.104, 6.807], [10.128, 9.593, 10.038], [5.395, 8.51, 7.312], [6.852, 3.969, 9.233], [9.248, 3.468, 10.406], [3.314, 4.784, 13.101], [9.749, 0.4, 6.798], [2.838, 5.842, 6.454], [3.909, 2.782, 10.593], [8.21, 6.255, 11.058], [7.244, 5.399, 12.094], [6.639, 9.308, 8.047], [1.596, 1.596, 6.108], [1.464, 2.018, 12.141], [2.412, 4.269, 6.168], [1.979, 6.797, 12.192], [7.352, 1.584, 10.396], [9.667, 7.594, 5.804], [8.064, 9.692, 5.289], [2.239, 4.574, 8.929], [0.899, 9.18, 9.049], [7.376, 5.182, 8.299], [8.234, 5.998, 9.408], [0.224, 1.045, 11.781], [3.535, 4.133, 9.769], [4.67, 6.555, 21.9], [4.34, 8.305, 23.711], [3.191, 10.055, 23.285], [7.148, 4.805, 23.664], [8.518, 8.185, 19.631], [9.593, 8.308, 23.708], [7.191, 10.058, 21.705], [0.945, 3.301, 17.859], [0.527, 1.305, 22.178], [0.907, 5.127, 14.064], [5.784, 4.804, 22.186], [8.617, 1.176, 19.661], [3.194, 3.055, 23.282], [1.896, 4.81, 23.661], [6.152, 2.873, 17.897], [7.197, 6.549, 21.703], [8.27, 9.446, 17.46], [7.418, 10.147, 19.647], [4.667, 3.055, 21.892], [4.666, 10.058, 21.9], [9.918, 6.559, 21.895], [1.895, 1.305, 23.651], [9.592, 4.81, 23.711], [4.606, 8.404, 18.636], [3.228, 8.243, 20.04], [8.447, 6.556, 23.288], [5.782, 1.307, 22.189], [9.59, 1.301, 23.706], [8.446, 3.056, 23.293], [10.06, 4.916, 15.994], [1.942, 3.059, 21.698], [1.987, 3.229, 19.505], [4.978, 4.59, 18.311], [7.197, 3.056, 21.707], [3.673, 2.753, 18.473], [9.918, 3.059, 21.903], [1.264, 1.342, 19.997], [1.963, 9.996, 19.597], [9.912, 10.055, 21.89], [7.151, 8.305, 23.657], [9.946, 4.65, 17.966], [1.942, 10.052, 21.698], [1.946, 6.555, 21.698], [7.569, 2.892, 19.424], [7.377, 6.468, 19.591], [4.336, 1.31, 23.71], [1.974, 8.15, 16.058], [3.194, 6.554, 23.286], [3.031, 7.504, 17.636], [4.842, 1.318, 17.741], [1.968, 6.629, 19.523], [5.535, 6.591, 18.724], [0.77, 4.861, 20.021], [3.645, 10.345, 18.55], [0.533, 4.809, 22.184], [2.635, 6.878, 14.747], [1.899, 8.307, 23.655], [8.563, 4.806, 19.592], [0.656, 8.346, 20.019], [8.445, 10.055, 23.287], [7.148, 1.31, 23.666], [9.962, 8.344, 18.164], [6.014, 8.543, 20.109], [4.338, 4.801, 23.705], [0.531, 8.309, 22.18], [5.78, 8.306, 22.186], [7.453, 0.94, 14.486], [6.038, 1.193, 19.931], [6.078, 4.552, 19.993], [8.688, 3.088, 17.662], [8.128, 6.372, 17.501], [6.066, 9.944, 17.782], [4.703, 3.241, 11.947], [7.006, 9.113, 17.112], [10.444, 8.409, 15.997], [6.28, 9.305, 13.608], [4.107, 1.318, 15.919], [0.3, 4.35, 15.012], [2.654, 9.754, 15.235], [0.951, 9.69, 17.893], [4.209, 0.162, 13.812], [0.39, 2.965, 14.993], [8.76, 2.354, 15.492], [9.788, 9.496, 15.372], [4.532, 4.196, 12.942], [10.212, 0.298, 15.469], [7.321, 6.208, 14.734], [3.207, 5.081, 19.224], [0.477, 6.611, 18.059], [6.444, 8.026, 16.508], [5.753, 8.595, 11.668], [1.688, 1.318, 15.669]]}, "structure_after_r2SCAN": {"cell_angstrom": [10.5, 10.5, 29.0], "elements": "O Si Si O O Si Si O O Si O O O O O O Si Si O O O O O Si O O O O O Si O O Si Si Si O O O O O Si O Si O O Si O Si O O O O O O Si Si Si O Si O Si O O O O O Si Si Si O O O O O Hf O O O O O Hf O Hf O Hf O O O O Hf O O O O O Hf O Hf Hf O Hf O O Hf Hf O O O O Hf O O Hf O O Hf Hf O Hf Hf O Hf Hf O O O Hf O O O O Hf O Hf O O Hf Hf O O O O O O O B O O O B O O Dy O Dy B B O O O O O Dy Dy", "tags": "10001001011011011111001100001111101001110010110010011001110010110010011122221221212122121122222112222121121211221221121211111121211221122211111111111111111111111111", "positions_angstrom": [[2.672, 1.92, 10.827], [0.858, 0.258, 6.676], [0.683, 7.931, 6.328], [0.767, 7.976, 7.958], [5.594, 4.611, 13.544], [5.648, 7.048, 6.582], [1.409, 3.101, 6.741], [3.558, 8.882, 12.238], [6.904, 7.275, 5.53], [2.114, 8.354, 11.701], [8.691, 10.134, 12.268], [8.52, 2.298, 8.203], [5.459, 0.267, 11.672], [6.426, 5.024, 16.285], [2.857, 6.079, 8.048], [0.761, 9.05, 12.343], [10.493, 4.434, 10.883], [7.416, 6.249, 15.923], [9.785, 5.787, 11.458], [2.05, 8.667, 10.095], [10.346, 3.455, 6.483], [1.143, 9.414, 5.794], [2.439, 1.504, 13.312], [10.172, 10.04, 11.596], [4.306, 6.373, 5.926], [8.108, 4.556, 6.982], [7.948, 8.412, 7.615], [8.141, 2.042, 5.73], [7.691, 7.715, 11.155], [8.007, 2.858, 9.622], [8.072, 3.538, 13.725], [0.992, 5.024, 9.725], [2.343, 5.829, 13.307], [8.178, 8.204, 5.994], [6.005, 0.797, 10.28], [1.36, 10.481, 8.199], [1.685, 6.778, 5.8], [4.921, 1.746, 9.547], [6.212, 9.756, 9.559], [8.78, 8.941, 14.499], [8.206, 0.493, 6.284], [6.148, 6.028, 7.731], [7.222, 4.817, 13.37], [6.993, 0.261, 7.379], [0.903, 3.51, 11.856], [7.795, 9.928, 13.655], [1.627, 2.932, 8.328], [8.802, 3.104, 6.807], [10.125, 9.563, 10.016], [5.395, 8.51, 7.312], [6.852, 3.969, 9.233], [9.287, 3.483, 10.359], [3.369, 4.689, 12.788], [9.749, 0.4, 6.798], [2.838, 5.842, 6.454], [3.994, 2.746, 10.444], [8.29, 6.258, 10.95], [7.294, 5.276, 11.801], [6.639, 9.308, 8.047], [1.596, 1.596, 6.108], [1.557, 2.01, 12.016], [2.412, 4.269, 6.168], [2.019, 6.753, 12.008], [7.396, 1.589, 10.4], [9.667, 7.594, 5.804], [8.064, 9.692, 5.289], [2.274, 4.57, 8.886], [0.899, 9.18, 9.049], [7.376, 5.182, 8.299], [8.314, 6.012, 9.312], [0.326, 1.018, 11.695], [3.616, 4.11, 9.644], [5.056, 6.264, 21.417], [4.726, 8.014, 23.228], [3.577, 9.764, 22.802], [7.534, 4.514, 23.182], [8.915, 7.915, 19.285], [9.979, 8.017, 23.225], [7.577, 9.768, 21.222], [1.414, 2.983, 17.299], [0.913, 1.014, 21.696], [1.061, 5.099, 13.944], [6.17, 4.513, 21.704], [8.998, 0.903, 19.316], [3.58, 2.764, 22.8], [2.282, 4.52, 23.178], [6.582, 2.581, 17.41], [7.583, 6.258, 21.22], [8.581, 9.201, 17.146], [7.816, 9.886, 19.187], [5.053, 2.764, 21.409], [5.052, 9.767, 21.418], [10.304, 6.268, 21.412], [2.281, 1.014, 23.168], [9.978, 4.52, 23.228], [4.978, 8.159, 18.154], [3.627, 7.974, 19.594], [8.833, 6.264, 22.805], [6.168, 1.016, 21.707], [9.976, 1.01, 23.224], [8.832, 2.765, 22.81], [10.044, 4.594, 15.658], [2.328, 2.768, 21.216], [2.392, 2.935, 19.03], [5.378, 4.311, 17.866], [7.583, 2.765, 21.224], [4.142, 2.486, 18.2], [10.304, 2.768, 21.42], [1.647, 1.055, 19.498], [2.327, 9.695, 19.122], [10.298, 9.764, 21.407], [7.537, 8.014, 23.174], [10.347, 4.346, 17.612], [2.328, 9.761, 21.215], [2.332, 6.264, 21.216], [7.935, 2.601, 19.016], [7.703, 6.254, 19.137], [4.722, 1.019, 23.228], [2.207, 8.084, 15.757], [3.58, 6.263, 22.803], [3.373, 7.289, 17.221], [5.206, 1.076, 17.304], [2.38, 6.374, 19.019], [5.849, 6.312, 18.294], [1.137, 4.541, 19.503], [3.994, 10.087, 18.097], [0.919, 4.518, 21.701], [2.906, 6.789, 14.462], [2.285, 8.016, 23.172], [8.911, 4.592, 19.11], [1.036, 8.023, 19.544], [8.831, 9.764, 22.804], [7.534, 1.018, 23.183], [10.239, 7.967, 17.739], [6.416, 8.256, 19.609], [4.724, 4.51, 23.223], [0.917, 8.018, 21.697], [6.166, 8.015, 21.704], [7.461, 0.736, 14.52], [6.425, 0.936, 19.476], [6.449, 4.272, 19.535], [9.168, 2.729, 17.383], [8.6, 6.361, 17.107], [6.389, 9.76, 17.307], [4.851, 3.181, 11.772], [7.33, 8.913, 16.7], [10.669, 8.22, 15.564], [6.347, 9.182, 13.462], [4.28, 1.263, 15.611], [0.389, 4.172, 14.672], [2.814, 9.708, 14.974], [1.283, 9.342, 17.444], [4.3, 0.171, 13.612], [0.477, 2.805, 14.533], [8.856, 2.25, 15.196], [9.964, 9.336, 15.054], [4.626, 4.175, 12.709], [10.375, 0.138, 15.152], [7.68, 6.091, 14.337], [3.568, 4.808, 18.706], [0.874, 6.311, 17.55], [6.752, 7.797, 16.16], [5.766, 8.526, 11.554], [1.787, 1.268, 15.457]]}, "notes_on_the_results": {"known_limit": "Where our DFT code holds a lanthanide's 4f shell in the core, it uses pslibrary's PAW files with an added f projector. That projector was set by agreement with VASP, so a repeat in VASP isn't wholly independent. "}, "run_times": ["melt and quench of 2 cells with the learned potential PET-MAD, 64 runs (164 atoms): 2,063 to 5,415 s each on 4 vCPUs (AMD EPYC, Intel Xeon).", "r²SCAN relaxation in our DFT code, 128 runs (164 atoms): 121 to 945 s each on 16 vCPUs (AMD EPYC, Intel Xeon).", "HSE06 single point in our DFT code, 4 runs (164 atoms): 488 to 1,310 s each on 16 vCPUs (AMD EPYC, Intel Xeon)."]}